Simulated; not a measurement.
{"material": "amorphous Al₂O₃", "defect": "Gd in place of Al", "method": "These results are calculated by density functional theory, in the hybrid HSE06 unless a key names another functional. The film is modelled by 6 periodic cells, with no surface, which were chosen from 8 for a low energy and a wide gap. First the learned potential PET-MAD-S 1.6 quenched them from the melt at about 60 K/ps, with springs to keep hot anions from pairing. r²SCAN then aged each by keeping whichever of over 100 local disturbances lowered it, and r²SCAN+rVV10 relaxed it to zero stress. Plain r²SCAN then relaxed its atoms once more. Each site is a random Al atom of a cell. The film only relaxes about the defect, and isn't melted or annealed with it, so an impurity that was there during growth may be bonded otherwise. Our plane-wave PAW DFT code relaxed each charge at fixed volume and spin, first in r²SCAN (500 eV) from distorted starts and from the neighbouring charges' structures, and then in HSE06 (450 eV) from the best of those, at the k-point (¼, ¼, ¼), with Γ too for the band edges. Spin–orbit coupling and zero-point motion are left out. Charged cells have Kumagai and Oba's correction, and vertical levels that of Gake et al., both in our own code, with the film's dielectric constants from perturbation theory in r²SCAN, at Γ in one to three of its cells.", "known_error": "In our tests, mostly on vacancies, H and main-group guests in oxides and nitrides, a site's thermodynamic level in HSE06 moved by 0.05 eV in VASP at the same structures (root mean square), by 0.2 in a cell four times as large, and by 0.2 with 60% more starts, which moved a mean of six sites by 0.1. Most hardly moved, and a few by 1 eV or more. Those starts moved HSE06's vertical levels by 0.4 eV, and formation energies in both HSE06 and r²SCAN by 0.2, apart from two sites in Si₃N₄. Where we compared them, HSE06's gaps of such cells lay from about 1.5 eV under measured ones (SiO₂ and AlN) to about 1 over (Nb₂O₅), so whether a level near an edge is in a real film's gap isn't settled.", "check_against_measurements": "In HSE06, eleven vertical levels in amorphous oxides were 0.9 eV from measured absorption, photoemission and detrapping energies (root mean square), which misses our bar of 0.6, though an absorption also has the attraction that these leave out. The error in a change was 1.2 eV, against 2.1 for predicting none. HSE06's thermodynamic levels in two silicate glasses failed against redox potentials in melts: under 80% of pairs were in order, and changes were worse than predicting none. A melt compensates each charge and these cells don't, and the errors follow the defect's charge, by about 1 eV for each unit.", "warnings": ["Where a relaxed state has an unpaired hole on the film's anions, its spin was only tried parallel to the 4f shell's."], "definitions": "A level is the Fermi level at which two relaxed charges are equal in energy, whatever barrier lies between them. A vertical level keeps the atoms of its first charge, and has no attraction between electron and hole. Each method's edges are its own highest filled and lowest empty levels of the same cell with nothing added. They can be tail states, and they and the film's own traps can lie on the miscoordinated atoms that a fast quench leaves. U is the level at which a charge gains an electron less that at which it loses one. It is given only at sites where every carrier is on or beside the defect, and the spin on the Gd changes in both steps with no bond between anions made or broken, so its mean needn't be the difference of the mean levels. A carrier counts as spread if under about half of it lies in a sphere of 15 atoms' volume. So small a cell can't hold a shallow, hydrogen-like state. A state with no unpaired electron is spin-restricted. Each method has its own state of each charge, which is the lowest that it found, except that one with a spread carrier has to be 0.7 eV lower to count, and one with a carrier trapped elsewhere 0.5 eV. Charges that weren't tried can be lower, as the film itself can trap further carriers. A bond is any contact within 0.45 Å of the covalent radii's sum that no third atom bridges at over 80°. Formation energies have the Fermi level at the method's own valence edge, and exchange atoms with hcp Gd and fcc Al. They leave out what the glass itself gained, where undoing the defect shows a gain. If the Gd held all the change, its formal valence would be the charge plus 3. An atom's spin or share is that in its Voronoi cell.", "charges_tried": ["+1", "0", "−1"], "site": "6 of 6", "place_angstrom": [4.69, 3.72, 5.64], "bonds_of_the_Al_that_was_there_in_r2scan": "O at 1.73, O at 1.74, O at 1.75, O at 1.80 Å", "the_host_cells_atoms_by_number_of_bonds_in_r2scan": {"Al": {"4": 23, "5": 18, "6": 3}, "O": {"2": 2, "3": 60, "4": 4}}, "structure_before_relaxing_made_from_the_r2scan_host": {"lattice_angstrom": [[10.379, -0.126, -0.168], [-0.122, 10.994, 0.298], [-0.164, 0.294, 10.325]], "positions_angstrom": {"Al1": [9.37, 5.5, 9.98], "Al2": [4.65, 4.14, 8.92], "Al3": [6.24, 9.67, 0.53], "Al4": [5.31, 1.0, 8.33], "Al5": [2.15, 4.43, 6.67], "Al6": [9.16, 10.41, 7.39], "Al7": [10.15, 7.38, 1.06], "Al8": [6.72, 7.25, 6.27], "Al9": [5.57, 5.66, 3.26], "Al10": [0.75, 8.6, 6.04], "Al11": [1.83, 10.7, 7.97], "Al12": [3.55, 9.36, 9.43], "Al13": [1.16, 7.33, 8.89], "Al14": [2.05, 1.73, 5.33], "Al15": [7.47, 1.43, 6.8], "Al16": [10.28, 11.08, 3.56], "Al17": [8.65, 8.2, 3.78], "Al18": [3.04, 5.98, 4.01], "Al19": [3.95, 3.55, 1.84], "Al20": [4.0, 6.62, 7.93], "Al21": [2.92, 0.42, 2.65], "Al22": [7.67, 2.97, 0.29], "Al23": [0.22, 1.63, 0.87], "Al24": [8.01, 4.48, 5.14], "Al25": [8.55, 0.62, 9.44], "Al26": [1.61, 8.7, 3.57], "Al27": [1.1, 4.72, 2.21], "Al28": [7.91, 8.29, 9.04], "Al29": [9.87, 2.8, 3.22], "Al30": [7.86, 5.78, 2.03], "Al31": [0.35, 6.05, 4.68], "Al32": [4.38, 8.55, 2.34], "Al33": [7.7, 0.39, 2.15], "Al34": [0.78, 10.07, 10.88], "Al35": [10.03, 5.36, 7.37], "Al36": [6.99, 10.04, 4.84], "Al37": [2.98, 2.4, 10.17], "Al38": [3.97, 9.02, 6.15], "Al39": [5.11, 0.81, 4.88], "Al40": [5.52, 6.89, 0.17], "Al41": [7.06, 4.31, 7.69], "Al42": [6.58, 2.65, 3.2], "Al43": [0.52, 2.28, 8.1], "O44": [4.55, 5.19, 4.71], "O45": [7.18, 8.22, 4.81], "O46": [6.41, 8.48, 9.95], "O47": [0.77, 9.97, 4.61], "O48": [6.97, 5.53, 6.29], "O49": [1.69, 1.3, 7.05], "O50": [0.57, 3.09, 1.83], "O51": [8.92, 2.34, 10.09], "O52": [8.6, 4.95, 8.4], "O53": [5.81, 9.51, 2.21], "O54": [10.44, 4.52, 3.46], "O55": [5.61, 1.06, 6.58], "O56": [8.2, 3.13, 3.87], "O57": [7.76, 3.13, 6.46], "O58": [5.17, 9.98, 5.28], "O59": [2.89, 7.78, 8.69], "O60": [2.81, 4.63, 2.67], "O61": [3.76, 3.77, 0.11], "O62": [8.71, 7.18, 10.12], "O63": [7.9, 10.87, 6.22], "O64": [0.64, 3.85, 7.33], "O65": [8.39, 4.48, 0.94], "O66": [7.63, 10.67, 0.83], "O67": [3.2, 5.08, 7.87], "O68": [5.5, 3.97, 2.48], "O69": [1.29, 2.3, 9.73], "O70": [0.74, 8.18, -0.24], "O71": [4.92, 7.58, 6.72], "O72": [1.93, 5.6, 5.42], "O73": [5.42, 2.56, 4.56], "O74": [4.33, 7.06, 3.25], "O75": [9.32, 1.2, 2.35], "O76": [6.41, 3.8, 9.38], "O77": [3.05, 9.62, 2.83], "O78": [6.94, 1.99, 1.59], "O79": [3.31, 0.85, 4.36], "O80": [7.06, 1.18, 8.53], "O81": [4.19, 8.06, 0.6], "O82": [9.46, 1.14, 7.66], "O83": [2.98, 3.16, 5.77], "O84": [8.5, 10.0, 3.59], "O85": [2.47, 8.45, 5.41], "O86": [6.21, 6.28, 1.62], "O87": [0.34, 5.85, 1.19], "O88": [2.14, 10.47, 9.74], "O89": [10.05, 7.63, 4.68], "O90": [1.61, 6.89, 3.4], "O91": [10.93, 8.78, 1.91], "O92": [3.58, 1.74, 1.61], "O93": [5.32, 3.91, 7.24], "O94": [10.02, 11.2, 10.48], "O95": [4.12, 2.17, 8.88], "O96": [3.39, 10.0, 7.56], "O97": [0.5, 5.73, 9.14], "O98": [4.87, 10.58, 9.69], "O99": [1.16, 11.48, 2.37], "O100": [6.63, 0.63, 3.67], "O101": [5.1, 6.08, 9.18], "O102": [7.79, 7.94, 7.4], "O103": [0.53, 7.24, 7.24], "O104": [0.4, 9.88, 7.29], "O105": [7.31, 5.49, 3.72], "O106": [0.53, 1.77, 4.43], "O107": [8.49, 9.93, 8.92], "O108": [8.81, 7.24, 2.33], "O109": [9.52, 5.26, 5.68], "Gd110": [4.69, 3.72, 5.64]}}, "gap_in_hse06_ev": 5.28, "gap_in_r2scan_ev": 4.16, "levels": [{"charges": "+1/0", "above_valence_edge_in_hse06_ev": 1.03, "below_conduction_edge_in_hse06_ev": 4.25, "above_valence_edge_in_r2scan_ev": 0.26, "notes_on_hse06": ["Here a carrier lies mainly on the film's atoms beyond the defect's first neighbours at charge +1, in a trap that the film has anyway or that the defect made."]}, {"charges": "0/−1", "above_valence_edge_in_hse06_ev": 5.14, "below_conduction_edge_in_hse06_ev": 0.13, "above_valence_edge_in_r2scan_ev": 4.18, "notes_on_hse06": ["Here a carrier lies mainly on the film's atoms beyond the defect's first neighbours at charge −1, in a trap that the film has anyway or that the defect made."]}], "states_in_hse06": [{"charge": "+1", "unpaired_electrons": 8, "carriers": "some trapped elsewhere in the film", "lowest_of_the_charges_tried_at_fermi_levels": "below 1.03 eV", "formation_energy_in_r2scan_ev": 0.52, "correction_included_in_hse06_ev": 0.48, "bonds_of_the_added_Gd": "O at 2.15, O at 2.17, O at 2.23, O at 2.26, O at 2.53, O at 2.58, O at 2.58, O at 2.79 Å", "atoms_with_most_spin": [{"atom": "Gd110", "spin": 6.98}, {"atom": "O76", "spin": 0.72, "from_the_added_atom_angstrom": 4.3, "bonds": "Al at 1.75, Al at 1.80 Å"}, {"atom": "O93", "spin": 0.23, "from_the_added_atom_angstrom": 2.3, "bonds": "Al at 1.70, Al at 1.78, Gd at 2.26 Å"}], "other_minima": [{"uncorrected_energy_over_this_in_hse06_ev": 0.38, "unpaired_electrons": 8}, {"uncorrected_energy_over_this_in_hse06_ev": 0.54, "unpaired_electrons": 8}, {"uncorrected_energy_over_this_in_hse06_ev": 0.95, "unpaired_electrons": 8, "carriers": "on or beside the defect"}], "unpaired_electrons_tried_in_either_method": [8], "starts": {"HSE06": 4, "r²SCAN": 12}, "largest_force_ev_per_angstrom": 0.034, "relaxed_positions_of_atoms_that_moved_over_0.15_angstrom": {"Al2": [4.61, 4.27, 9.2], "Al22": [7.76, 2.91, 0.46], "Al24": [8.09, 4.52, 4.94], "Al41": [7.42, 4.45, 7.5], "O44": [4.61, 5.31, 4.62], "O48": [6.87, 5.45, 6.13], "O52": [8.74, 4.91, 8.45], "O55": [5.57, 1.28, 6.52], "O57": [7.71, 3.15, 6.29], "O61": [3.57, 3.82, 0.19], "O67": [3.5, 4.95, 7.65], "O73": [5.25, 2.43, 4.23], "O76": [6.07, 3.76, 10.12], "O83": [2.86, 3.1, 5.69], "O93": [5.9, 3.9, 8.04], "O101": [4.96, 6.12, 9.29], "O102": [7.73, 7.61, 7.52], "Gd110": [4.99, 3.68, 5.98]}}, {"charge": "0", "unpaired_electrons": 7, "carriers": "on or beside the defect", "lowest_of_the_charges_tried_at_fermi_levels": "above 1.03 eV and below 5.14 eV", "formation_energy_in_r2scan_ev": 0.78, "bonds_of_the_added_Gd": "O at 2.14, O at 2.18, O at 2.19, O at 2.23, O at 2.52, O at 2.69, O at 2.90 Å", "atoms_with_most_spin": [{"atom": "Gd110", "spin": 6.97}], "other_minima": [{"uncorrected_energy_over_this_in_hse06_ev": 0.17, "unpaired_electrons": 7}], "unpaired_electrons_tried_in_either_method": [7], "starts": {"HSE06": 2, "r²SCAN": 15}, "largest_force_ev_per_angstrom": 0.025, "relaxed_positions_of_atoms_that_moved_over_0.15_angstrom": {"Al2": [4.84, 4.28, 9.32], "Al5": [2.01, 4.45, 6.6], "Al13": [1.3, 7.26, 8.87], "Al19": [3.98, 3.5, 2.0], "Al20": [4.15, 6.45, 7.97], "Al40": [5.49, 7.05, 0.31], "Al41": [7.11, 4.52, 7.77], "O44": [4.57, 5.3, 4.6], "O53": [5.81, 9.66, 2.18], "O55": [5.52, 1.28, 6.48], "O57": [7.44, 3.21, 6.49], "O67": [3.0, 5.16, 7.77], "O68": [5.58, 4.12, 2.36], "O73": [5.14, 2.43, 4.1], "O79": [3.18, 0.77, 4.4], "O81": [4.21, 8.26, 0.62], "O83": [2.74, 3.13, 5.72], "O86": [6.33, 6.5, 1.69], "O93": [5.35, 4.85, 7.69], "O95": [4.22, 2.33, 8.85], "O101": [4.86, 6.12, 9.59], "O106": [0.39, 1.7, 4.46], "Gd110": [4.85, 3.66, 5.93]}}, {"charge": "−1", "unpaired_electrons": 8, "carriers": "some trapped elsewhere in the film", "lowest_of_the_charges_tried_at_fermi_levels": "above 5.14 eV", "formation_energy_in_r2scan_ev": 4.96, "correction_included_in_hse06_ev": -0.11, "bonds_of_the_added_Gd": "O at 2.13, O at 2.23, O at 2.28, O at 2.42, O at 2.49, O at 2.57, O at 2.66 Å", "atoms_with_most_spin": [{"atom": "Gd110", "spin": 7.26}, {"atom": "Al42", "spin": 0.21, "from_the_added_atom_angstrom": 3.1, "bonds": "O at 1.79, O at 1.83, O at 1.85, O at 1.86, O at 2.30 Å"}, {"atom": "Al24", "spin": 0.13, "from_the_added_atom_angstrom": 3.1, "bonds": "O at 1.78, O at 1.83, O at 1.85, O at 1.85, O at 2.07 Å"}], "other_minima": [{"uncorrected_energy_over_this_in_hse06_ev": 0.08, "unpaired_electrons": 8}], "unpaired_electrons_tried_in_either_method": [8], "starts": {"HSE06": 3, "r²SCAN": 16}, "largest_force_ev_per_angstrom": 0.023, "relaxed_positions_of_atoms_that_moved_over_0.15_angstrom": {"Al2": [4.84, 4.25, 9.39], "Al7": [10.32, 7.33, 1.06], "Al9": [5.63, 5.83, 3.2], "Al13": [1.43, 7.1, 8.8], "Al19": [4.07, 3.35, 2.18], "Al20": [4.19, 6.45, 7.98], "Al30": [7.96, 5.9, 1.98], "Al32": [4.41, 8.72, 2.36], "Al34": [0.77, 9.96, 10.67], "Al39": [5.0, 0.76, 4.66], "Al40": [5.51, 7.08, 0.3], "Al41": [7.06, 4.5, 7.79], "Al42": [6.57, 2.85, 3.2], "O44": [4.59, 5.41, 4.61], "O47": [0.67, 9.85, 4.53], "O53": [5.8, 9.73, 2.18], "O55": [5.52, 1.31, 6.38], "O57": [7.48, 3.2, 6.57], "O59": [3.08, 7.81, 8.66], "O61": [3.85, 3.68, 0.36], "O67": [2.8, 5.42, 7.89], "O68": [5.63, 4.21, 2.35], "O70": [0.88, 8.01, -0.34], "O73": [4.87, 2.35, 3.73], "O74": [4.29, 7.16, 3.09], "O76": [6.54, 3.75, 9.43], "O79": [3.12, 0.72, 4.44], "O81": [4.24, 8.3, 0.61], "O86": [6.37, 6.59, 1.69], "O91": [11.07, 8.79, 1.76], "O92": [3.51, 1.61, 1.58], "O93": [5.21, 4.75, 7.7], "O95": [4.2, 2.31, 8.87], "O101": [4.93, 6.11, 9.59], "O105": [7.43, 5.64, 3.67], "O108": [9.0, 7.28, 2.34], "Gd110": [5.09, 3.68, 5.75]}}]}